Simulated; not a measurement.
{"formula": "ZrTi", "space_group": "Pmma", "property": "relaxed structure and formation energy", "method": {"name": "r²SCAN", "program": "dft", "known_error": "On alloys and other crystals with few anions or none in our tests, it missed measured formation enthalpies by 0.05 eV per atom and volumes by 1.5% on average. Its competing phases and elements may have used any of our builds. Put on one zero, their energies agreed within 0.13 meV per atom in nine of ten, but about one magnetic run in fifty ended in another state."}, "notes": ["A learned potential took the relaxation's first steps, and DFT finished it. No distortion of lower symmetry was looked for, except any that an order of spins or orbitals brings, so the crystal may be unstable against one.", "The hull is built from a list of measured and predicted phases of these elements, in the same method. Most of those were relaxed by a learned potential and then loosely by DFT, which in a few left the potential's cell as it was.", "In our tests the cohesive energies of 22 transition metals missed by 0.4 eV per atom on average, and a compound carries its elements' errors in proportion.", "The states at the Fermi level are averaged over about 0.1 eV.", "The formation energy is relative to ω-Zr (lower in r²SCAN than its usual form) and ω-Ti (lower in r²SCAN than its usual form)."], "structure": {"cell": {"a": 4.873, "b": 3.13, "c": 5.343}, "sites": [["Zr", "2e", 0.25, 0, 0.1825], ["Ti", "2f", 0.25, 0.5, 0.6617]], "relaxed_in": "r²SCAN", "before_relaxation": {"source": "a calculated one from the Open Quantum Materials Database", "space_group": "Pmma", "cell": {"a": 4.886, "b": 3.114, "c": 5.318}, "sites": [["Zr", "2e", 0.25, 0, 0.1814], ["Ti", "2f", 0.25, 0.5, 0.6609]]}}, "values": {"formation_energy_eV_per_atom": 0.051, "energy_above_hull_meV_per_atom": 51, "cohesive_energy_eV_per_atom": 5.14, "band_gap_eV": 0.0, "states_at_fermi_level_per_eV_per_atom": 0.9, "unenhanced_sommerfeld_coefficient_mJ_per_K2_per_mol_of_atoms": 2.13, "density_g_per_cm3": 5.67, "volume_Å3_per_atom": 20.38, "magnetic_order": "none", "dimensions_of_bonding": 3, "is_polar": false, "nearest_neighbours_Å": {"Ti–Ti": 2.99, "Zr–Ti": 3.0}, "neighbours": {"Zr": "8 Ti (2 at 3.00, 4 at 3.01 and 2 at 3.19 Å) and 4 Zr (2 at 3.12 and 2 at 3.13 Å) [anticuboctahedron]", "Ti": "4 Ti (2 at 2.99 and 2 at 3.13 Å) and 8 Zr (2 at 3.00, 4 at 3.01 and 2 at 3.19 Å) [anticuboctahedron]"}, "lowest_mixture_of_other_formulas": [{"formula": "Ti", "share_of_atoms": 0.5}, {"formula": "Zr", "share_of_atoms": 0.5}], "energy_above_that_mixture_meV_per_atom": 51}, "notes_on_the_results": {"notes": ["Another structure of this formula, one from OQMD in space group Amm2, lies 6 meV per atom below the crystal. That structure has a formation energy of 0.045 eV per atom and 20.4 Å³ per atom, and is listed with 10 atoms in its primitive cell. On its own mesh of k-points, that structure's gap is zero in r²SCAN.", "No lower state came from starting with parallel or opposed spins."]}, "run_times": {"relaxation_and_ground_state": ["The learned potential PET-MAD, first guess at the structure, which DFT may not use (4 atoms): 16 s on 4 vCPUs (AMD EPYC).", "r²SCAN single point, 16 runs: from 9 s (4 atoms, 400 k-points, light settings) to 34 s (8 atoms, 192 k-points, spin-polarised, light settings) on 4 vCPUs (Intel Xeon), summing to 5.0 min.", "r²SCAN relaxation (4 atoms, 450 k-points, 5 steps): 17 s on 4 vCPUs (Intel Xeon).", "r²SCAN relaxation (4 atoms, 2,520 k-points, 5 steps): 11 s on 16 vCPUs (AMD EPYC).", "r²SCAN single point with band energies (4 atoms, 540 k-points, bands at 430 k-points): 20 s on 4 vCPUs (Intel Xeon).", "Together these used 27 vCPU-minutes."]}}